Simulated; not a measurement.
{"formula": "SrAu2SiTe4", "space_group": "I222", "property": "effective masses", "method": {"name": "r²SCAN+rVV10 without spin–orbit coupling or phonons, as the bare bands' conductivity masses, averaged over each edge's carriers at 300 K", "program": "The DFT code and BoltzTraP2 26.3.1"}, "notes": ["A carrier's mass is the harmonic mean over directions.", "The distance to the next band is the least at one k-point, among the states within 0.1 eV of the edge.", "Coordinates of k are in the reciprocal axes of the conventional cell.", "The remaining notes are on the crystal's structure and ground state.", "The ground state's two gaps alone don't show whether spin–orbit coupling has inverted the bands.", "Without spin–orbit coupling, a narrow gap in r²SCAN+rVV10 of a compound of Sb, Te, Hg or Tl can be too wide as well as too narrow."], "caution": "Some of these results are doubtful; see the notes after them.", "structure": {"cell": {"a": 7.181, "b": 8.289, "c": 8.372}, "sites": [["Sr", "2a", 0, 0, 0], ["Au", "4h", 0.5, 0.3236, 0], ["Si", "2d", 0, 0.5, 0], ["Te", "8k", 0.2019, 0.3261, 0.1796]], "relaxed_in": "r²SCAN+rVV10", "starting_structure": "a calculated one from the Alexandria database"}, "values": {"electron_mass_mₑ": 0.35, "electron_masses_by_direction_mₑ": {"along b": 0.3, "along a": 0.37, "along c": 0.41}, "electron_density_of_states_mass_mₑ": 0.34, "effective_density_of_conduction_states_at_300_K_per_cm3": 5e+18, "conduction_bottom_at": "zone-boundary point k = (0, 0, 1)", "distance_to_the_next_conduction_band_eV": 1.61, "hole_mass_mₑ": 0.38, "hole_masses_by_direction_mₑ": {"along c": 0.21, "along b": 0.39, "along a": 2.0}, "hole_density_of_states_mass_mₑ": 0.7, "effective_density_of_valence_states_at_300_K_per_cm3": 1.5e+19, "valence_top_at": "zone-boundary point k = (0, 0, 1)", "distance_to_the_next_valence_band_eV": 0.81}, "ground_state": {"method": "r²SCAN+rVV10", "program": "dft", "energy_above_hull_meV_per_atom": 60, "magnetic_order": "none"}, "notes_on_the_results": {"notes": ["Spin–orbit coupling may invert these bands, which would make these masses false.", "The gap of these bands, 0.20 eV, is well under HSE06's with spin–orbit coupling, 0.45, so a light band's mass is probably too light."], "on_the_method": {"known_error": "These bands' gap is far from HSE06's, which our tests don't cover, and a light band's mass can then be off by a factor of two or more."}}, "run_times": {"this_property": ["r²SCAN+rVV10 single point with band energies, 2 runs (8 atoms, 96 k-points): 13 s (bands at 1 k-point) and 23 s (bands at 46 k-points) on 4 vCPUs (AMD EPYC).", "r²SCAN+rVV10 single point with band energies, 5 runs (8 atoms, 96 k-points): from 16 s (bands at 108 k-points) to 18 s (bands at 320 k-points) on 16 vCPUs (AMD EPYC), summing to 86 s.", "BoltzTraP2, band interpolation and Boltzmann transport (8 atoms, 2 bands, 509 irreducible k-points): 12 s on 4 vCPUs (Intel Xeon).", "Together these used 26 vCPU-minutes."]}}